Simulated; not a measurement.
{"formula": "MgAu2In", "space_group": "P2/m", "property": "orbital make-up of the electronic states", "method": {"name": "r²SCAN, with Löwdin's projections of the states", "program": "our DFT code", "known_error": "In our tests on 61 crystals, our DFT code and VASP agreed within 0.05 eV on a centre and 1 point on a share nine times in ten, but another choice of orbitals often changes a share by 10 to 60% of itself, and typically moves a centre by 0.1 eV, or by 0.3 for an early metal's d and 0.7 for a metal's p."}, "notes": ["Our DFT code projects the states on free atoms' orbitals, made orthogonal by Löwdin's method, and our own script averages over energy, so counts and shares are approximate.", "A shell's centre is the mean energy of the middle 80% of its filled states, over all its element's atoms, and its marks are the means around their 10% and 90% points. Its count includes its share of the bonds, so a formally empty shell has one too.", "Energies are from the Fermi level, and states are counted down to −12 eV, or −17 for In 5s and In 5p. A shell may have gaps between its marks, so its centre is a mean and needn't be a level. Weight in a distant band can pull a mark far out, and the centre too.", "Densities of states are of both spins, and are converged to about 5%, except beside narrow peaks and in dips. Those at the Fermi level are averaged over about 0.1 eV, so beside a steep edge they take in its tail.", "These states are calculated without spin–orbit coupling, which would split Au 5d and In 5p."], "caution": "Some of these results are doubtful; see the notes after them.", "values": {"filled_shells": {"Au 5d": {"electrons_per_atom": 9.7, "centre_eV": -5.01, "lower_mark_eV": -6.1, "upper_mark_eV": -3.7}, "In 5s": {"electrons_per_atom": 1.4, "centre_eV": -5.53, "lower_mark_eV": -9.1, "upper_mark_eV": -0.8}, "In 5p": {"electrons_per_atom": 2.4, "centre_eV": -3.95, "lower_mark_eV": -7.8, "upper_mark_eV": -0.7}}, "states_at_the_fermi_level_per_eV_per_atom": 0.3, "mean_states_per_eV_per_atom_in_ranges_from_the_fermi_level": {"−1.5 to 0 eV": 0.29, "−0.3 to 0 eV": 0.32, "0 to 0.3 eV": 0.29, "0 to 1.5 eV": 0.28}, "shares_at_the_fermi_level_percent": {"In 5p": 29, "In 5s": 17, "Au 5d": 11, "the rest": 44}, "states_at_the_fermi_level_per_eV_per_atom_of_its_element": {"Au 5d": 0.064, "In 5s": 0.2, "In 5p": 0.34}}, "structure": {"cell": {"a": 3.414, "b": 3.415, "c": 6.465, "beta": 90.46}, "sites": [["Mg", "1a", 0, 0, 0], ["Au", "2n", 0.4946, 0.5, 0.7718], ["In", "1c", 0, 0, 0.5]], "relaxed_in": "r²SCAN", "starting_structure": "a calculated one from the Alexandria database"}, "ground_state": {"method": "r²SCAN", "program": "our DFT code", "energy_above_hull_meV_per_atom": 51, "magnetic_order": "none"}, "notes_on_the_results": {"notes": ["Within 1.5 eV of the Fermi level the density of states, per eV and atom and averaged over about 0.1 eV, is highest (0.33) at +1.35 eV. Within 1.5 eV of the Fermi level it is lowest (0.22) at +0.50 eV.", "The rest of the states lies in shells that aren't named, such as most elements' outer s, or in no orbital, as between the atoms. At the Fermi level it is so large that the named shells are a poor description. Most metals' empty p shells aren't projected on, so their neighbours' counts and shares take in part of that weight.", "The remaining notes are on the crystal's structure and ground state.", "The crystal's structure is within 0.1 Å of space group P4/mmm.", "Another structure of this formula, one built by analogy with a form of MgAu₂Ga, in space group P6_3/mmc, lies 21 meV per atom below the crystal."]}, "run_times": {"this_property": ["Our DFT code, r²SCAN single point with density of states (4 atoms, 600 k-points, 3,610-point k-mesh for the density of states): 15 s on 16 vCPUs (AMD EPYC)."]}}